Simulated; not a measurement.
{"formula": "Ta2VMn", "space_group": "P4/mmm", "property": "magnetic ground state among collinear orders", "method": {"name": "r²SCAN", "program": "dft", "known_error": "On metals of V to Ni other than oxides and halides in our tests, it told rightly whether a magnet has a net moment or is an antiferromagnet in 82 of 96, made strong magnets' net moments 14% too large on average, and gave moments to 13 of 22 that have no magnetic order. Its competing phases and elements may have used any of our builds. Put on one zero, their energies agreed within 0.13 meV per atom in nine of ten, but about one magnetic run in fifty ended in another state."}, "notes": ["The moments are spins alone, and a site's is that within a sphere whose radius is about 0.4 of its atom's shortest bond.", "The values with spin–orbit coupling rest on a further run, with no atom moved and the spins started along c. All the others leave it out.", "Plain r²SCAN's moments in the antiferromagnetic metals that we tested were about right where the measured ones are large, but 1 to 2 μB too high where those are about 2 μB or less. Plain r²SCAN also gives moments, small or large, to many metals that have no magnetic order."], "caution": "Some of these results are doubtful; see the notes after them.", "values": {"magnetic_order": "antiferromagnetic", "kind_of_order_is_decided_in_this_method": true, "net_moment_μB_per_formula_unit": 0.0, "site_moments_μB": {"V": [0.91, -0.91], "Mn": [0.09, -0.09]}, "with_spin_orbit": {"sizes_of_spin_moments_μB": {"V": 0.93}}, "without_it_on_the_same_k_points": {"sizes_of_spin_moments_μB": {"V": 0.91}}, "list_of_orders": [{"order": "the ground state's order (spins opposed in all of the V–V pairs at 3.07 Å and none at 6.31 Å)", "energy_meV_per_magnetic_atom": -10.0}, {"order": "spins opposed in all of the V–V pairs at 3.07 Å and all at 6.31 Å (0.7 μB on V)", "energy_meV_per_magnetic_atom": -6.6}, {"order": "spins opposed in none of the V–V pairs at 3.07 Å and all at 6.31 Å (0.3 μB on V)", "energy_meV_per_magnetic_atom": -2.3}, {"order": "spins opposed in half of the V–V pairs at 3.07 Å and none at 6.31 Å (0.6 μB on V)", "energy_meV_per_magnetic_atom": -1.6}, {"order": "parallel spins (0.2 μB on V)", "energy_meV_per_magnetic_atom": 0}]}, "structure": {"cell": {"a": 3.077, "c": 6.344}, "sites": [["Ta", "2g", 0, 0, 0.262], ["V", "1c", 0.5, 0.5, 0], ["Mn", "1d", 0.5, 0.5, 0.5]], "relaxed_in": "r²SCAN", "starting_structure": "a calculated one from the Alexandria database"}, "ground_state": {"method": "r²SCAN", "program": "dft", "energy_above_hull_meV_per_atom": 82}, "notes_on_the_results": {"notes": ["By their coarse meshes of k-points, the list's energies can be several meV off.", "Spins are opposed in all of the V–V pairs at 3.08 Å and in none at 4.35 Å. The spins form alternating (110) layers, 2.2 Å apart.", "This is the lowest state found from 17 collinear starts. The list's distances and energies, per V, are from rougher runs with fewer k-points, on the structure relaxed from parallel spins. With the two compared states relaxed and with the full k-points, this state lies 8.2 meV per V below the state without moments. The list leaves out the state without moments, which lies at +0.6."]}}